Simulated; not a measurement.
{"formula": "YAu2Bi", "space_group": "Fm-3m", "property": "relaxed structure and formation energy", "method": {"name": "r²SCAN", "program": "dft", "known_error": "On compounds other than oxides and halides in our tests, it missed measured formation enthalpies by 0.06 eV per atom and volumes by 1.6% on average. Its competing phases and elements may have used any of our builds. Put on one zero, their energies agreed within 0.13 meV per atom in nine of ten, but about one magnetic run in fifty ended in another state."}, "notes": ["A learned potential took the relaxation's first steps, and DFT finished it. No distortion of lower symmetry was looked for, except any that an order of spins or orbitals brings, so the crystal may be unstable against one.", "The hull is built from a list of measured and predicted phases of these elements, in the same method. Most of those were relaxed by a learned potential and then loosely by DFT, which in a few left the potential's cell as it was.", "In our tests the cohesive energies of 22 transition metals missed by 0.4 eV per atom on average, and a compound carries its elements' errors in proportion.", "Without spin–orbit coupling, which lowers free atoms of Tl, Pb, Bi and Po, the cohesive energy is too high.", "The states at the Fermi level are averaged over about 0.1 eV.", "The formation energy is relative to hcp Y (ferromagnetic in r²SCAN, unlike the real metal; the moments lower that metal by about 40 meV per Y atom), fcc Au and rhombohedral Bi.", "Our list of phases has no other structure of this formula, so none was compared."], "structure": {"cell": {"a": 7.157}, "sites": [["Y", "4a", 0, 0, 0], ["Au", "8c", 0.25, 0.25, 0.25], ["Bi", "4b", 0.5, 0.5, 0.5]], "relaxed_in": "r²SCAN", "before_relaxation": {"source": "a calculated one from the Alexandria database", "space_group": "Fm-3m", "cell": {"a": 7.217}, "sites": [["Y", "4a", 0, 0, 0], ["Au", "8c", 0.25, 0.25, 0.25], ["Bi", "4b", 0.5, 0.5, 0.5]]}}, "values": {"formation_energy_eV_per_atom": -0.592, "energy_above_hull_meV_per_atom": 102, "cohesive_energy_eV_per_atom": 3.9, "band_gap_eV": 0.0, "states_at_fermi_level_per_eV_per_atom": 0.3, "unenhanced_sommerfeld_coefficient_mJ_per_K2_per_mol_of_atoms": 0.71, "density_g_per_cm3": 12.54, "volume_Å3_per_atom": 22.91, "magnetic_order": "none", "formation_energy_with_spin_orbit_eV_per_atom": -0.566, "band_gap_with_spin_orbit_eV": 0.0, "states_at_fermi_level_with_spin_orbit_per_eV_per_atom": null, "dimensions_of_bonding": 3, "is_polar": false, "nearest_neighbours_Å": {"Au–Bi": 3.1, "Y–Au": 3.1}, "neighbours": {"Y": "8 Au at 3.10 Å and 6 Bi at 3.58 Å", "Au": "4 Y at 3.10 Å, 4 Bi at 3.10 Å and 6 Au at 3.58 Å", "Bi": "8 Au at 3.10 Å and 6 Y at 3.58 Å"}, "lowest_mixture_of_other_formulas": [{"formula": "YAu3", "space_group": "Pmmn", "share_of_atoms": 0.667, "formation_energy_eV_per_atom": -0.759, "structure_is_from": "the Materials Project"}, {"formula": "YBi", "space_group": "Fm-3m", "share_of_atoms": 0.167, "formation_energy_eV_per_atom": -1.128, "structure_is_from": "the Materials Project"}, {"formula": "Bi", "share_of_atoms": 0.167}], "energy_above_that_mixture_meV_per_atom": 102}, "notes_on_the_results": {"notes": ["The values with spin–orbit coupling rest on a further run, with no atom moved. All the others leave it out. In our tests on four compounds of Pb, formation energies lay 0.12 eV per atom below measured enthalpies on average without the coupling, and 0.03 below with it. The states vary steeply with energy near the Fermi level, so their average can be far from the density at that level itself.", "The relaxed crystal is itself among the listed phases, one built by analogy with a form of CeAu₂Bi.", "No lower state came from starting with parallel or opposed spins.", "No value is given for the states at the Fermi level with spin–orbit coupling, since the k-mesh may be too coarse for them."]}, "run_times": {"relaxation_and_ground_state": ["The learned potential PET-MAD, first guess at the structure, which DFT may not use (4 atoms): 10 s on 4 vCPUs (AMD EPYC).", "r²SCAN single point, 9 runs: from 5 s (4 atoms, 7×7×7 k-mesh, light settings) to 17 s (8 atoms, 256 k-points, spin-polarised, light settings) on 4 vCPUs (AMD EPYC), summing to 71 s.", "r²SCAN relaxation, 2 runs (4 atoms, 4 steps): 9 s (432 k-points) and 16 s (13×13×13 k-mesh) on 4 vCPUs (AMD EPYC).", "r²SCAN single point with band energies, 4 runs (4 atoms, 8×8×8 k-mesh): from 7 s (bands at 63 k-points) to 10 s (bands at 257 k-points) on 4 vCPUs (AMD EPYC), summing to 35 s.", "r²SCAN single point with density of states (4 atoms, 12×12×12 k-mesh): 10 s on 4 vCPUs (AMD EPYC).", "r²SCAN+SOC single point with density of states (4 atoms, 12×12×12 k-mesh): 15 s on 16 vCPUs (AMD EPYC).", "Together these used 14 vCPU-minutes."]}}